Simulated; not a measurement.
{"material": "amorphous As₄₅S₅₅", "family": "infrared chalcogenide glasses", "design": {"base": "As", "second": "S", "second_percent": 55, "third": null, "third_percent": 0, "fourth": null, "fourth_percent": 0}, "nominal_atomic_percent": {"As": 45.0, "S": 55.0}, "method": "A learned potential (a NEP) cooled 6 melts of about 100 atoms (starting temperature 1200 K) at 0.7 K/ps, under 0.3 GPa, and another, PET-MAD, annealed them. r²SCAN+rVV10 then relaxed each glass's atoms and volume at 0 K. The melts were cooled under a load, which was chosen to bring six trial glasses near their measured densities. So fast a quench leaves more disorder than a real glass has, and the composition may really crystallise or unmix. VASP then calculated the cells in r²SCAN+rVV10 at one k-point, without spin. A cell counts as relaxed if no force is over 0.15 eV/Å. A learned potential proposes how the ions follow a strain or a field, and directions in which it slides are pinned. That can leave one cell's modulus a fifth too high. The moduli are Voigt's averages, an upper bound. Neighbours are counted within 0.4 Å of the sum of their covalent radii but not across four-membered rings, and their means are over the atoms. The mean bond length averages each kind of bond's median. The formation energy is from the elements' crystals and molecules, whose runs had their own cutoff and k-meshes, with no correction. The electrons' responses are plain r²SCAN's. The spectrum is of independent electrons on a finer mesh, with the empty bands raised by HSE06's shift. Tauc's line is fitted where α is 100,000 to 400,000 per cm. The index is at 1550 nm, from that spectrum alone. The index leaves out the defects' absorption, below the Tauc gap or under 0.25 eV in r²SCAN. A nearly gapless cell's index can be a fifth from the others'.", "check_against_measurements": {"summary": "Against measurements on chalcogenide films and glasses, this method's mean error, and its root-mean-square error in a change, were: density 3% low and 4% (32 cases, and 1 with no value); Young's modulus 14% low and 20% (32 cases); index 7% high and 11% (18 cases); dielectric constant κ 4% high and 24% (8 cases, and 2 with no value); Tauc gap 22% low and 29% (27 cases). Over amorphous materials of all sorts, they were 1% high and 2% for 50 bond lengths, and 1% high and 13% for 53 coordination numbers. Between like materials the Tauc gap did no better than predicting no change. There were too few cases to judge dielectric constant κ. No formation energy or thermal conductivity was compared.", "properties": {"density": {"bar": "met", "least_change_taken_as_resolved": "10%"}, "Young's modulus": {"bar": "missed, with an error in a change of 20%, against a bar of 13% and 44% for predicting no change", "least_change_taken_as_resolved": "22%"}, "refractive index": {"bar": "missed, with an error in a change of 11%, against a bar of 3.5% and 22% for predicting no change", "least_change_taken_as_resolved": "13%"}, "mean bond length": {"bar": "missed, with an error in a change of 2.7% among films, against a bar of 2% and 22% for predicting no change", "least_change_taken_as_resolved": "4%"}, "mean coordination number": {"bar": "missed, with an error in a change of 13% (15% among films), against a bar of 10% and 69% for predicting no change", "least_change_taken_as_resolved": "17%"}}, "failed": {"Tauc gap, between like materials": "an error in a change of 29%, against a bar of 9% and 24% for predicting no change"}}, "remarks": ["Tauc's line is fitted to the cells' mean r²SCAN spectrum of independent electrons, raised by that much, where α is 100,000 to 400,000 cm⁻¹."], "density_g_per_cm3": {"mean": 3.222, "standard_error": 0.021, "cells": 6}, "youngs_modulus_gpa": {"mean": 15.643, "standard_error": 0.894, "cells": 5}, "refractive_index": {"mean": 2.541, "standard_error": 0.025, "cells": 4}, "static_dielectric_constant": {"mean": 10.676, "standard_error": 1.091, "cells": 4}, "tauc_gap_ev": {"mean": 1.956, "standard_error": 0.047, "cells": 4}, "mean_coordination": {"mean": 2.443, "standard_error": 0.004, "cells": 6}, "mean_bond_length_angstrom": {"mean": 2.304, "standard_error": 0.001, "cells": 6}, "formation_energy_ev_per_atom": {"mean": -0.057, "standard_error": 0.003, "cells": 6}, "reuss_lower_bound_on_youngs_modulus_gpa": 13.71, "neighbours": {"As": {"As": {"number": 0.57, "median_distance_angstrom": 2.533}, "S": {"number": 2.426, "median_distance_angstrom": 2.277}}, "S": {"As": {"number": 1.985, "median_distance_angstrom": 2.277}}}, "spectrum": {"note": "Near and below the gap it includes the defect states that so fast a quench leaves.", "photon_energy_ev": [1.0, 1.5, 2.0, 2.5, 3.0, 3.5, 4.0, 4.5, 5.0], "epsilon_2": [0.229, 0.148, 0.444, 1.467, 3.511, 5.556, 7.214, 8.074, 8.456]}, "notes_on_the_results": {"remarks": ["Cell 6 gave no elastic constants. They came out unstable, which this method's noise can cause.", "HSE06's highest filled and lowest empty levels at Γ, which may be a defect's, lie 2.06, 0.70, 1.66, 1.81 eV apart in the cells. It puts the six levels on each side of the gap 0.55 eV further apart, on average, than r²SCAN does.", "The cells' own indices are 2.595, 2.507, 2.492, 2.569, and those cells' mean density is 3.229 g/cm³."]}, "run_times": ["melt and quench on a learned NEP in LAMMPS, and an anneal on PET-MAD-S 1.6, 6 runs (98 to 102 atoms): 1,217 to 1,537 s each on 4 vCPUs (AMD EPYC).", "r²SCAN+rVV10 relaxation in VASP, 6 runs (98 to 102 atoms): 311 to 1,939 s each on 16 vCPUs (AMD EPYC, Intel Xeon).", "r²SCAN response to a field in VASP, 4 runs (98 to 102 atoms): 1,039 to 4,708 s each on 16 vCPUs (AMD EPYC, Intel Xeon).", "r²SCAN+rVV10 force constants in VASP, 4 runs (98 to 102 atoms): 478 to 748 s each on 16 vCPUs (AMD EPYC, Intel Xeon).", "r²SCAN+rVV10 elastic constants in VASP, 5 runs (98 to 102 atoms): 613 to 1,278 s each on 16 vCPUs (Intel Xeon).", "HSE06 levels in VASP, 4 runs (98 to 102 atoms): 133 to 203 s each on 16 vCPUs (AMD EPYC, Intel Xeon).", "r²SCAN optical spectrum in VASP, 4 runs (98 to 102 atoms): 396 to 467 s each on 16 vCPUs (Intel Xeon).", "r²SCAN+rVV10 elastic constants in VASP, with no result: 1,058 s on 16 vCPUs (AMD EPYC)."]}